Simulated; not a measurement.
{"formula": "Ba2MnRuO6", "space_group": "I4/mmm", "property": "band gap", "method": {"name": "HSE06, without phonons or spin–orbit coupling", "program": "dft", "known_error": "In our tests on 44 magnetic insulators of 3d metals, HSE06 missed the measured gap, mostly an edge of absorption, by 0.7 eV on average, and was usually too wide."}, "notes": ["Whether the gap is direct is judged in the zone of the magnetic cell, which is twice as large as the crystal's primitive cell and folds its bands.", "An atomic sphere holds only a third to three quarters of a 4d or 5d ion's spin.", "The remaining notes are on the crystal's structure and ground state.", "r²SCAN+U can choose the wrong magnetic order, or give one to a crystal that really has none.", "With a U, an order of the d orbitals can distort a crystal far more than it really does."], "caution": "Some of these results are doubtful; see the notes after them.", "values": {"band_gap_eV": 1.17, "gap_type": "indirect", "least_direct_gap_eV": 1.5, "sizes_of_the_largest_moments_within_atomic_spheres_μB": {"Mn": 3.29, "Ru": 1.59, "O": 0.2}}, "structure": {"cell": {"a": 5.537, "c": 8.469}, "sites": [["Ba", "4d", 0, 0.5, 0.25], ["Mn", "2a", 0, 0, 0], ["Ru", "2b", 0, 0, 0.5], ["O", "4e", 0, 0, 0.2696], ["O", "8h", 0.2475, 0.2475, 0]], "relaxed_in": "r²SCAN+U (U = 1.7 eV on Mn)", "starting_structure": "a calculated one from the Alexandria database"}, "ground_state": {"method": "r²SCAN+U", "program": "dft", "energy_above_hull_meV_per_atom": 12, "band_gap_eV": 0.0, "magnetic_order": "antiferromagnetic"}, "notes_on_the_results": {"notes": ["HSE06 can hold up moments and open a false gap in a compound of a 4d or 5d metal that is really a metal, as many ruthenates and molybdates are.", "The structure was relaxed as a metal's, since r²SCAN+U leaves it no gap.", "The remaining notes are on the crystal's structure and ground state.", "The crystal's relaxation began in space group Fm-3m with 10 atoms in the primitive cell, and didn't keep that symmetry.", "The crystal lies 12 meV per atom above another structure of this formula, one from the Materials Project in space group C2/m.", "The crystal comes out as a metal with its U, which suits insulators: a U favours moments, and an order of charges or orbitals that would open a gap can be missed.", "The ground state leaves out spin–orbit coupling, which is strong on Ru, and can change or remove the moments, and with them the order and any gap."]}, "run_times": {"this_property": ["HSE06 single point with band energies, 2 runs (20 atoms, 64 k-points, spin-polarised): 1.9 min (bands at 6 k-points) and 2.6 min (bands at 3 k-points) on 16 vCPUs (Intel Xeon)."]}}